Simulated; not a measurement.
{"formula": "Sr2Pd6Ge3", "space_group": "P-62m", "property": "optical response and colour of a metal", "method": {"name": "r²SCAN", "program": "dft", "known_error": "In our tests on 21 metals, its reflectance near 633 nm missed the measured one by 4 percentage points in the median, but by 19 to 28 in copper, TiN and AuAl₂, and in an earlier test by 38 in VN."}, "notes": ["The spectrum is that of independent particles, without local fields or spin–orbit coupling. The free electrons' damping isn't calculated, but taken as 0.1 eV. The transitions between bands are smeared by 0.1 eV, and their lifetimes, which would smooth peaks and dips, are left out.", "A reflectance is a flat surface's at normal incidence, and the colour is that of its mirror reflection in daylight. They and ε are means over polarisations. The film is free-standing and has that mean ε, and the sunlight is AM1.5G. The sphere is far smaller than the wavelength, and a value for a range is a mean over photon energy.", "The lowest plasmon is taken as the first energy at which ε₁ rises through zero with an ε₂ under 2, or under 5 if that zero is sharp. The strongest peak of energy loss can lie far higher. Over 8 eV ε₁ often grazes zero, so the plasmon can be many eV wide, and another zero could have counted. Its energy hasn't been tested against measurement."], "structure": {"cell": {"a": 7.555, "c": 4.32}, "sites": [["Sr", "2c", "1/3", "2/3", 0], ["Pd", "3f", 0.207, 0, 0], ["Pd", "3g", 0.7026, 0, 0.5], ["Ge", "3g", 0.3668, 0, 0.5]], "relaxed_in": "r²SCAN", "starting_structure": "a calculated one from the Alexandria database"}, "values": {"unscreened_plasma_energy_of_free_electrons_eV": 3.42, "least_unscreened_plasma_energy_over_polarisations_eV": 3.06, "polarisation_of_plasmon_and_onset": "along c", "lowest_plasmon_eV": 12.21, "interband_onset_eV": null, "reflectance_percent": {"450 nm": 51, "550 nm": 54, "633 nm": 54, "650 nm": 53}, "permittivity_at_633_nm": {"ε1": -1.2, "ε2": 18}, "interband_ε2": {"0.5 eV": 69, "0.75 eV": 48, "1 eV": 27, "1.25 eV": 18, "1.5 eV": 16, "2 eV": 17, "3 eV": 12, "5 eV": 4.7}, "plasmonic_quality_−ε1/ε2_at_633_nm": 0.07, "colour_CIELAB": {"L*": 78, "a*": -2, "b*": 1, "C*": 2}, "sunlight_absorbed_by_an_opaque_piece_percent": 42, "daylight_through_a_10_nm_film_percent": 26, "width_of_hyperbolic_range_eV": 0.0, "absorption_of_a_small_sphere_in_water_um2_per_um3": {"400 to 700 nm": 19, "700 to 1350 nm": 7.2}, "mean_interband_ε2_from_800_to_2500_nm": 33}, "ground_state": {"method": "r²SCAN", "program": "dft", "energy_above_hull_meV_per_atom": 70, "magnetic_order": "none"}, "notes_on_the_results": {"notes": ["The free electrons' plasma energy is 3.42 eV (3.1 across c and 4.0 along c). The plasmon is given for light polarised along c, where the crystal conducts best. That polarisation's ε₁ first rises through zero at 1.41 eV, but with an ε₂ of 15 that is too damped to count as a plasmon. The lowest zero that is sharp, or has little loss, is the plasmon at 12.21 eV.", "For light polarised along c, the ε₂ of the transitions between bands is already over 1 at 0.3 eV, the lowest energy that is looked at, so no onset is given. A clear window, in which it stays under 1 just above the plasmon, is looked for only where the plasmon lies under 5 eV.", "At 633 nm, by axis, ε is −2.0 + 18i across c and 0.24 + 19i along c.", "Between 0.5 and 5 eV, a small sphere of it in water absorbs with its most prominent peak at 4.06 eV, where its cross-section for each volume is 86 μm² per μm³ and ε is −1.9 + 4.2i for the polarisation that absorbs most. The sphere's plasmon needs ε₁ near −3.5 and a small ε₂.", "From 5.60 eV to 6.55 eV, ε₁ is negative for one polarisation and positive for another, and that is the widest of several such stretches. But to count as hyperbolic it has to be larger in size than ε₂ in both, and no such range is 0.05 eV wide. Within that stretch it comes nearest at 5.95 eV, where ε is −0.64 + 3.8i across c and 0.52 + 3.1i along c."]}, "run_times": {"this_property": ["r²SCAN single point with independent-particle optics (11 atoms, 360 k-points, 189 bands, k·p interpolation between the k-points): 2.9 min on 4 vCPUs (Intel Xeon)."]}}